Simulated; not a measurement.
{"formula": "KLaP4O12", "space_group": "P2_1", "property": "Raman spectrum", "method": {"name": "harmonic modes at Γ, from force constants, Born charges and Raman tensors by perturbation theory in r²SCAN, with Placzek's formula for a powder's areas at 532 nm and 300 K, off resonance", "program": "The DFT code, with our own scripts for the modes, their symmetries and their areas", "known_error": "In our tests on 40 insulators, half of 110 measured Raman lines were met within 1.4%, and nine in ten within 7%; the line of largest area was the one that is measured strongest in 8 of 10 crystals (whose spectra we took from memory), and no efficiency was set against a measured one."}, "notes": ["Strongest means of largest area. Widths aren't calculated, and a narrow line may stand taller.", "Only a few kinds of bond are examined in naming a mode's motion, so it may also stretch others.", "Polar modes are given at their transverse frequencies, with only the Raman area that is scattered within about 15 cm⁻¹ of those. Their longitudinal and oblique waves scatter at other frequencies, and are left out of the lines, the total and the shares.", "Stability away from Γ wasn't calculated.", "The remaining notes are on the crystal's structure and ground state.", "The gap in r²SCAN is typically 20 to 30% too narrow, by our tests."], "structure": {"cell": {"a": 7.335, "b": 8.585, "c": 8.104, "beta": 92.06}, "sites": [["K", "2a", 0.2298, 0.0104, 0.2798], ["La", "2a", 0.2661, 0.693, 0.758], ["P", "2a", 0.0674, 0.0705, 0.899], ["P", "2a", 0.1236, 0.4397, 0.3954], ["P", "2a", 0.3969, 0.2686, 0.8922], ["P", "2a", 0.4979, 0.0457, 0.6195], ["O", "2a", 0.0413, 0.2869, 0.3491], ["O", "2a", 0.0468, 0.5727, 0.2724], ["O", "2a", 0.0582, 0.6045, 0.9649], ["O", "2a", 0.1091, 0.4982, 0.5672], ["O", "2a", 0.1855, 0.9311, 0.9248], ["O", "2a", 0.1873, 0.2224, 0.8641], ["O", "2a", 0.3326, 0.4323, 0.3467], ["O", "2a", 0.3299, 0.9481, 0.6113], ["O", "2a", 0.4186, 0.4266, 0.8206], ["O", "2a", 0.4556, 0.2387, 0.0676], ["O", "2a", 0.4708, 0.6475, 0.5258], ["O", "2a", 0.491, 0.6456, 0.2144]], "relaxed_in": "r²SCAN", "starting_structure": "a calculated one from the Materials Project"}, "values": {"lines_allowed_by_symmetry": 105, "strongest_line_cm-1": 1175, "strongest_line_percent_of_area": 19, "strongest_line_efficiency_1e-9_per_cm_per_sr": 39, "total_efficiency_1e-9_per_cm_per_sr": 210, "lines": [{"frequency_cm-1": 63, "symmetry": "A", "area_percent_of_strongest": "<1", "kinetic_energy_and_motion": "O 51%, P 25%"}, {"frequency_cm-1": 67, "symmetry": "B", "area_percent_of_strongest": "<1", "kinetic_energy_and_motion": "K 51%, O 41%"}, {"frequency_cm-1": 70, "symmetry": "A", "area_percent_of_strongest": 3, "kinetic_energy_and_motion": "K 63%, O 20%"}, {"frequency_cm-1": 70, "symmetry": "B", "area_percent_of_strongest": 2, "kinetic_energy_and_motion": "O 54%, K 35%"}, {"frequency_cm-1": 80, "symmetry": "A", "area_percent_of_strongest": 2, "kinetic_energy_and_motion": "O 55%, K 23%, P 21%"}, {"frequency_cm-1": 84, "symmetry": "B", "area_percent_of_strongest": "<1", "kinetic_energy_and_motion": "O 59%, La 19%, P 16%"}, {"frequency_cm-1": 88, "symmetry": "A", "area_percent_of_strongest": 2, "kinetic_energy_and_motion": "O 67%"}, {"frequency_cm-1": 94, "symmetry": "B", "area_percent_of_strongest": "<1", "kinetic_energy_and_motion": "O 86%"}, {"frequency_cm-1": 97, "symmetry": "A", "area_percent_of_strongest": 3, "kinetic_energy_and_motion": "O 46%, La 28%, K 20%"}, {"frequency_cm-1": 108, "symmetry": "B", "area_percent_of_strongest": 2, "kinetic_energy_and_motion": "O 40%, K 38%"}, {"frequency_cm-1": 110, "symmetry": "A", "area_percent_of_strongest": 3, "kinetic_energy_and_motion": "O 43%, La 28%, K 22%"}, {"frequency_cm-1": 115, "symmetry": "A", "area_percent_of_strongest": 7, "kinetic_energy_and_motion": "O 65%, P 21%"}, {"frequency_cm-1": 118, "symmetry": "B", "area_percent_of_strongest": "<1", "kinetic_energy_and_motion": "O 69%, P 19%"}, {"frequency_cm-1": 123, "symmetry": "B", "area_percent_of_strongest": 4, "kinetic_energy_and_motion": "O 55%, La 18%, K 17%"}, {"frequency_cm-1": 134, "symmetry": "B", "area_percent_of_strongest": 2, "kinetic_energy_and_motion": "K 40%, O 31%, La 19%"}, {"frequency_cm-1": 134, "symmetry": "A", "area_percent_of_strongest": "<1", "kinetic_energy_and_motion": "O 34%, K 29%, La 29%"}, {"frequency_cm-1": 140, "symmetry": "B", "area_percent_of_strongest": "<1", "kinetic_energy_and_motion": "O 41%, K 26%, P 17%"}, {"frequency_cm-1": 141, "symmetry": "A", "area_percent_of_strongest": 1, "kinetic_energy_and_motion": "K 47%, La 23%, O 22%"}, {"frequency_cm-1": 147, "symmetry": "A", "area_percent_of_strongest": 1, "kinetic_energy_and_motion": "O 48%, P 19%, K 18%"}, {"frequency_cm-1": 150, "symmetry": "B", "area_percent_of_strongest": 1, "kinetic_energy_and_motion": "K 61%, O 29%"}, {"frequency_cm-1": 151, "symmetry": "A", "area_percent_of_strongest": 4, "kinetic_energy_and_motion": "O 65%, P 24%"}, {"frequency_cm-1": 157, "symmetry": "A", "area_percent_of_strongest": 2, "kinetic_energy_and_motion": "O 68%, La 24%"}, {"frequency_cm-1": 158, "symmetry": "B", "area_percent_of_strongest": 1, "kinetic_energy_and_motion": "La 60%, O 31%"}, {"frequency_cm-1": 164, "symmetry": "A", "area_percent_of_strongest": 3, "kinetic_energy_and_motion": "O 52%, La 31%"}, {"frequency_cm-1": 169, "symmetry": "B", "area_percent_of_strongest": 3, "kinetic_energy_and_motion": "O 60%, La 22%, P 16%"}, {"frequency_cm-1": 169, "symmetry": "A", "area_percent_of_strongest": 3, "kinetic_energy_and_motion": "O 48%, La 23%, K 20%"}, {"frequency_cm-1": 181, "symmetry": "B", "area_percent_of_strongest": 1, "kinetic_energy_and_motion": "O 57%, La 24%, P 16%"}, {"frequency_cm-1": 187, "symmetry": "A", "area_percent_of_strongest": 7, "kinetic_energy_and_motion": "O 79%"}, {"frequency_cm-1": 188, "symmetry": "B", "area_percent_of_strongest": 2, "kinetic_energy_and_motion": "O 78%"}, {"frequency_cm-1": 196, "symmetry": "B", "area_percent_of_strongest": 4, "kinetic_energy_and_motion": "O 75%, P 16%"}, {"frequency_cm-1": 203, "symmetry": "A", "area_percent_of_strongest": 9, "kinetic_energy_and_motion": "O 71%, P 21%"}, {"frequency_cm-1": 210, "symmetry": "B", "area_percent_of_strongest": 2, "kinetic_energy_and_motion": "O 75%, P 20%"}, {"frequency_cm-1": 213, "symmetry": "A", "area_percent_of_strongest": 10, "kinetic_energy_and_motion": "O 80%"}, {"frequency_cm-1": 223, "symmetry": "A", "area_percent_of_strongest": 6, "kinetic_energy_and_motion": "O 85%"}, {"frequency_cm-1": 240, "symmetry": "B", "area_percent_of_strongest": "<1", "kinetic_energy_and_motion": "O 90%"}, {"frequency_cm-1": 263, "symmetry": "A", "area_percent_of_strongest": 9, "kinetic_energy_and_motion": "O 82%, P 17%"}, {"frequency_cm-1": 264, "symmetry": "B", "area_percent_of_strongest": 3, "kinetic_energy_and_motion": "O 83%"}, {"frequency_cm-1": 265, "symmetry": "A", "area_percent_of_strongest": 9, "kinetic_energy_and_motion": "O 96%"}, {"frequency_cm-1": 273, "symmetry": "B", "area_percent_of_strongest": 5, "kinetic_energy_and_motion": "O 85%"}, {"frequency_cm-1": 304, "symmetry": "B", "area_percent_of_strongest": 3, "kinetic_energy_and_motion": "O 97%"}, {"frequency_cm-1": 311, "symmetry": "A", "area_percent_of_strongest": 5, "kinetic_energy_and_motion": "O 93%"}, {"frequency_cm-1": 315, "symmetry": "A", "area_percent_of_strongest": 10, "kinetic_energy_and_motion": "O 91%"}, {"frequency_cm-1": 322, "symmetry": "B", "area_percent_of_strongest": 5, "kinetic_energy_and_motion": "O 86%"}, {"frequency_cm-1": 323, "symmetry": "A", "area_percent_of_strongest": 9, "kinetic_energy_and_motion": "O 92%"}, {"frequency_cm-1": 327, "symmetry": "B", "area_percent_of_strongest": "<1", "kinetic_energy_and_motion": "O 87%"}, {"frequency_cm-1": 335, "symmetry": "A", "area_percent_of_strongest": 4, "kinetic_energy_and_motion": "O 90%"}, {"frequency_cm-1": 340, "symmetry": "B", "area_percent_of_strongest": 1, "kinetic_energy_and_motion": "O 88%"}, {"frequency_cm-1": 365, "symmetry": "A", "area_percent_of_strongest": 5, "kinetic_energy_and_motion": "O 83%, P 17%"}, {"frequency_cm-1": 369, "symmetry": "B", "area_percent_of_strongest": 4, "kinetic_energy_and_motion": "O 80%, P 20%"}, {"frequency_cm-1": 385, "symmetry": "A", "area_percent_of_strongest": 8, "kinetic_energy_and_motion": "O 79%, P 20%"}, {"frequency_cm-1": 392, "symmetry": "B", "area_percent_of_strongest": 7, "kinetic_energy_and_motion": "O 76%, P 24%"}, {"frequency_cm-1": 397, "symmetry": "B", "area_percent_of_strongest": 1, "kinetic_energy_and_motion": "O 94%"}, {"frequency_cm-1": 397, "symmetry": "A", "area_percent_of_strongest": 5, "kinetic_energy_and_motion": "O 94%"}, {"frequency_cm-1": 427, "symmetry": "A", "area_percent_of_strongest": 9, "kinetic_energy_and_motion": "O 78%, P 22%"}, {"frequency_cm-1": 429, "symmetry": "B", "area_percent_of_strongest": 1, "kinetic_energy_and_motion": "O 76%, P 24%"}, {"frequency_cm-1": 448, "symmetry": "B", "area_percent_of_strongest": "<1", "kinetic_energy_and_motion": "O 80%, P 20%"}, {"frequency_cm-1": 450, "symmetry": "A", "area_percent_of_strongest": 5, "kinetic_energy_and_motion": "O 78%, P 21%"}, {"frequency_cm-1": 467, "symmetry": "A", "area_percent_of_strongest": 7, "kinetic_energy_and_motion": "O 69%, P 31%"}, {"frequency_cm-1": 468, "symmetry": "B", "area_percent_of_strongest": "<1", "kinetic_energy_and_motion": "O 70%, P 30%"}, {"frequency_cm-1": 482, "symmetry": "A", "area_percent_of_strongest": 2, "kinetic_energy_and_motion": "O 74%, P 26%"}, {"frequency_cm-1": 489, "symmetry": "B", "area_percent_of_strongest": "<1", "kinetic_energy_and_motion": "O 79%, P 21%"}, {"frequency_cm-1": 493, "symmetry": "A", "area_percent_of_strongest": 1, "kinetic_energy_and_motion": "O 69%, P 30%"}, {"frequency_cm-1": 501, "symmetry": "B", "area_percent_of_strongest": 1, "kinetic_energy_and_motion": "O 69%, P 30%"}, {"frequency_cm-1": 524, "symmetry": "B", "area_percent_of_strongest": "<1", "kinetic_energy_and_motion": "O 77%, P 22%"}, {"frequency_cm-1": 526, "symmetry": "A", "area_percent_of_strongest": 2, "kinetic_energy_and_motion": "O 70%, P 30%"}, {"frequency_cm-1": 529, "symmetry": "A", "area_percent_of_strongest": 7, "kinetic_energy_and_motion": "O 76%, P 24%"}, {"frequency_cm-1": 533, "symmetry": "B", "area_percent_of_strongest": 2, "kinetic_energy_and_motion": "O 68%, P 32%"}, {"frequency_cm-1": 534, "symmetry": "B", "area_percent_of_strongest": 1, "kinetic_energy_and_motion": "O 69%, P 31%"}, {"frequency_cm-1": 551, "symmetry": "A", "area_percent_of_strongest": 1, "kinetic_energy_and_motion": "O 73%, P 27%"}, {"frequency_cm-1": 560, "symmetry": "A", "area_percent_of_strongest": 2, "kinetic_energy_and_motion": "O 71%, P 28%"}, {"frequency_cm-1": 564, "symmetry": "B", "area_percent_of_strongest": 2, "kinetic_energy_and_motion": "O 78%, P 22%"}, {"frequency_cm-1": 586, "symmetry": "A", "area_percent_of_strongest": 1, "kinetic_energy_and_motion": "O 77%, P 23%"}, {"frequency_cm-1": 589, "symmetry": "B", "area_percent_of_strongest": "<1", "kinetic_energy_and_motion": "O 78%, P 22%"}, {"frequency_cm-1": 663, "symmetry": "A", "area_percent_of_strongest": 46, "kinetic_energy_and_motion": "P 54%, O 46%"}, {"frequency_cm-1": 672, "symmetry": "B", "area_percent_of_strongest": "<1", "kinetic_energy_and_motion": "P 53%, O 47%"}, {"frequency_cm-1": 711, "symmetry": "A", "area_percent_of_strongest": 31, "kinetic_energy_and_motion": "P 51%, O 49%"}, {"frequency_cm-1": 715, "symmetry": "B", "area_percent_of_strongest": "<1", "kinetic_energy_and_motion": "O 51%, P 49%"}, {"frequency_cm-1": 738, "symmetry": "A", "area_percent_of_strongest": 1, "kinetic_energy_and_motion": "O 51%, P 49%"}, {"frequency_cm-1": 749, "symmetry": "B", "area_percent_of_strongest": "<1", "kinetic_energy_and_motion": "O 52%, P 48%"}, {"frequency_cm-1": 776, "symmetry": "A", "area_percent_of_strongest": 1, "kinetic_energy_and_motion": "P 75%, O 25%; stretches P–O"}, {"frequency_cm-1": 783, "symmetry": "B", "area_percent_of_strongest": "<1", "kinetic_energy_and_motion": "P 74%, O 26%; stretches P–O"}, {"frequency_cm-1": 894, "symmetry": "A", "area_percent_of_strongest": 2, "kinetic_energy_and_motion": "O 86%; stretches P–O"}, {"frequency_cm-1": 895, "symmetry": "B", "area_percent_of_strongest": "<1", "kinetic_energy_and_motion": "O 86%; stretches P–O"}, {"frequency_cm-1": 1001, "symmetry": "B", "area_percent_of_strongest": 3, "kinetic_energy_and_motion": "O 75%, P 25%; stretches P–O"}, {"frequency_cm-1": 1003, "symmetry": "A", "area_percent_of_strongest": 2, "kinetic_energy_and_motion": "O 77%, P 23%; stretches P–O"}, {"frequency_cm-1": 1021, "symmetry": "B", "area_percent_of_strongest": 3, "kinetic_energy_and_motion": "O 81%, P 19%; stretches P–O"}, {"frequency_cm-1": 1037, "symmetry": "A", "area_percent_of_strongest": 1, "kinetic_energy_and_motion": "O 80%, P 20%; stretches P–O"}, {"frequency_cm-1": 1068, "symmetry": "B", "area_percent_of_strongest": 2, "kinetic_energy_and_motion": "O 93%; stretches P–O"}, {"frequency_cm-1": 1069, "symmetry": "A", "area_percent_of_strongest": "<1", "kinetic_energy_and_motion": "O 97%; stretches P–O"}, {"frequency_cm-1": 1073, "symmetry": "B", "area_percent_of_strongest": 7, "kinetic_energy_and_motion": "O 76%, P 24%; stretches P–O"}, {"frequency_cm-1": 1075, "symmetry": "A", "area_percent_of_strongest": 20, "kinetic_energy_and_motion": "O 73%, P 27%; stretches P–O"}, {"frequency_cm-1": 1112, "symmetry": "B", "area_percent_of_strongest": 1, "kinetic_energy_and_motion": "O 80%, P 20%; stretches P–O"}, {"frequency_cm-1": 1117, "symmetry": "A", "area_percent_of_strongest": 2, "kinetic_energy_and_motion": "O 79%, P 21%; stretches P–O"}, {"frequency_cm-1": 1123, "symmetry": "A", "area_percent_of_strongest": 1, "kinetic_energy_and_motion": "O 77%, P 23%; stretches P–O"}, {"frequency_cm-1": 1124, "symmetry": "B", "area_percent_of_strongest": 10, "kinetic_energy_and_motion": "O 77%, P 23%; stretches P–O"}, {"frequency_cm-1": 1168, "symmetry": "B", "area_percent_of_strongest": 4, "kinetic_energy_and_motion": "O 69%, P 31%; stretches P–O"}, {"frequency_cm-1": 1175, "symmetry": "A", "area_percent_of_strongest": 100, "kinetic_energy_and_motion": "O 71%, P 29%; stretches P–O"}, {"frequency_cm-1": 1208, "symmetry": "A", "area_percent_of_strongest": 5, "kinetic_energy_and_motion": "O 56%, P 44%; stretches P–O"}, {"frequency_cm-1": 1218, "symmetry": "A", "area_percent_of_strongest": 19, "kinetic_energy_and_motion": "O 55%, P 45%; stretches P–O"}, {"frequency_cm-1": 1226, "symmetry": "B", "area_percent_of_strongest": 3, "kinetic_energy_and_motion": "O 55%, P 45%; stretches P–O"}, {"frequency_cm-1": 1228, "symmetry": "A", "area_percent_of_strongest": 10, "kinetic_energy_and_motion": "O 54%, P 46%; stretches P–O"}, {"frequency_cm-1": 1243, "symmetry": "B", "area_percent_of_strongest": 1, "kinetic_energy_and_motion": "O 54%, P 46%; stretches P–O"}, {"frequency_cm-1": 1244, "symmetry": "A", "area_percent_of_strongest": 3, "kinetic_energy_and_motion": "O 53%, P 47%; stretches P–O"}, {"frequency_cm-1": 1247, "symmetry": "B", "area_percent_of_strongest": 2, "kinetic_energy_and_motion": "O 55%, P 45%; stretches P–O"}, {"frequency_cm-1": 1321, "symmetry": "B", "area_percent_of_strongest": "<1", "kinetic_energy_and_motion": "O 55%, P 45%; stretches P–O"}], "optical_modes_by_where_symmetry_allows_them": {"Raman and infrared": "53A + 52B"}, "mean_electronic_permittivity": 2.56}, "ground_state": {"method": "r²SCAN", "program": "dft", "energy_above_hull_meV_per_atom": 0, "magnetic_order": "none"}, "notes_on_the_results": {"notes": ["In the vibration at 1175 cm⁻¹, with the largest move of an atom taken as 0.1 Å, the first-order changes of length include −0.04 to +0.14 Å for P–O (1.49 to 1.61 Å long, and changing most at 1.49), −0.10 to −0.04 Å for La–O (2.43 to 2.59 Å long, and changing most at 2.43) and −0.04 to 0.00 Å for K–O (2.81 to 3.12 Å long, and changing most at 2.82).", "For the three strongest lines, the sites with at least 15% of the kinetic energy are: O3 (15%) in the A line at 1175 cm⁻¹; P4 (24%) and P3 (17%) in the A line at 663 cm⁻¹; P1 (19%), P2 (16%) and O2 (16%) in the A line at 711 cm⁻¹. An element's sites are numbered in the structure's order."]}, "run_times": {"this_property": ["r²SCAN DFPT Γ-point phonons, permittivity and Born charges with their ground state (36 atoms, 3×3×3 k-mesh, further k-points of its own for the field's response): 1.8 min on 16 vCPUs (AMD EPYC).", "r²SCAN DFPT Raman tensors and χ⁽²⁾ with their ground state (36 atoms, 12 k-points, 3×3×3 k-mesh for the density and further k-points of its own for the field's response): 91 s on 16 vCPUs (Intel Xeon).", "Together these used 54 vCPU-minutes."]}}